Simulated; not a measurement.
{"material": "amorphous La₀.₈Zr₀.₂O₁.₆ on Si₃Ge", "family": "amorphous insulators on silicon, germanium and other cubic channels", "design": {"channel": "Si3Ge", "host": "La", "guest": "Zr", "share": 0.2, "nitrogen": 0}, "what": "one periodic stack of amorphous La₀.₈Zr₀.₂O₁.₆ and Si₃Ge(001), with two interfaces", "formula": "La32Zr8Ge24O80Si64", "method": "A stack is periodic, with two abrupt interfaces on Si₃Ge(001), and has no native oxide, interlayer, hydrogen or fixed charge. The insulator has just enough extra anions to take the electrons of the faces' cut bonds. The channel is an unstrained, ordered cell of eight atoms, and not a random alloy. The insulator was melted and quenched between the faces by the learned potential PET-MAD, with every mass set to 25 u, under restraints that keep the channel whole, its back bonds free of anions, the anions apart and the film unpolarised. Then r²SCAN relaxed it for up to about eight steps at one k-point, with the channel's inner planes held, and lined up the two sides by the potentials at their atoms. The insulator's edges are medians over 6 cells of the glass alone, which PET-MAD quenched and r²SCAN relaxed. They are from PBE0 with 1/ε∞ of exact exchange, in one snapshot of PET-MAD's zero-point and 300 K vibrations. The channel's edges are HSE06's at r²SCAN's lattice, with the valence edge raised as spin–orbit coupling raises r²SCAN's. The code is our DFT code, but for the channel's lattice and spin–orbit shift and the glass's ε∞, which are VASP's.", "check_against_measurements": {"summary": "This method failed its check, against internal photoemission from one group on 12 channels and photoemission from seven groups on silicon. Between channels, a change in the insulator's conduction edge over the channel's valence edge was 0.68 eV off (root mean square), where 0.5 was allowed and predicting no change gives 0.70. A change of insulator was 0.69 eV off for electrons, against 0.64, and 0.87 for holes, against 0.92. Without silica, both were about twice as far off as predicting no change. Against internal photoemission, the conduction edges of insulators other than silica lay 0.5 eV too low on silicon, on average, and 0.5 eV too high on germanium. Barriers for holes were 0.7 eV too high on average, and Al₂O₃'s and HfO₂'s on silicon 0.9 to 2.3 eV too high. Nine of the alloy channels weren't compared, SiGe among them. The channel's gap, which the barrier for electrons subtracts, is unchecked, as are the density, the permittivity and the bonds.", "properties": {}}, "caveats": ["The potential feels no long-range field, and it sets where the ions near the interface end up, and so the interface's dipole. Melting eight pairs again in r²SCAN moved their mean barriers by up to 0.7 eV, and the standard errors leave that out.", "A stack has a gap if r²SCAN gives it over 0.3 eV at its one k-point. The others are averaged in, and the mean is unsound if they are the majority.", "By our own rule, a cell is partly crystallised if its cations' strongest Bragg peak is over half a perfect crystal's. Glassy ones have 0.15 to 0.4 of it, and some lie between.", "The hybrid's gaps of these glasses can miss those of real films by about 2 eV either way. Silica's is 9.9 eV against a measured 8.9 (Afanas'ev and Stesmans, 2000)."], "against_photoemission": "This very pair wasn't compared. In the check's AlLaO₃ on Si, the insulator's conduction edge over the channel's valence edge is within 0.1 eV of one group's measured value, and the barrier for holes is 0.36 eV above what follows from that group's gap of the insulator. In the check's LaLuO₃ on Si, the insulator's conduction edge over the channel's valence edge is 0.12 eV below one group's measured value, and the barrier for holes is 0.21 eV above what follows from that group's gap of the insulator. In the check's LaScO₃ on Si, the insulator's conduction edge over the channel's valence edge is 0.18 eV below one group's measured value, and the barrier for holes is within 0.1 eV of what follows from that group's gap of the insulator. This design may miss by another amount.", "this_stack": {"electron_barrier_ev": 1.9, "hole_barrier_ev": 2.66, "r2scan_gap_at_one_k_point_ev": 1.149}, "mean_of_all_stacks": {"electron_barrier_ev": 2.069, "hole_barrier_ev": 2.49, "percent_with_a_gap": 100.0}, "partly_crystallised": false, "strongest_bragg_peak_of_the_cations": 0.466, "mean_atom_of_the_channel_faces": {"bonds_to_insulator_anions": 2.062, "bonds_to_insulator_cations": 0.0, "bonds_along_the_face": 0.0, "share_with_under_four_bonds": 0.0}, "largest_force_left_ev_angstrom": 0.118, "quench_ps": 14.4, "structure_from_learned_potential": {"lattice_angstrom": [[10.99, 0.0, 0.0], [0.0, 10.99, 0.0], [0.0, 0.0, 31.056]], "sites_fractional": [["Si", 0.0234, 0.0208, 0.4385], ["Si", 0.2361, 0.232, 0.4379], ["Si", 0.9842, 0.4795, 0.4484], ["Si", 0.2789, 0.7756, 0.4445], ["Si", 0.4854, 0.9842, 0.4414], ["Si", 0.7725, 0.2803, 0.4435], ["Si", 0.5366, 0.5284, 0.4485], ["Si", 0.7403, 0.7374, 0.4477], ["Ge", 0.1226, 0.379, 0.4], ["Si", 0.3825, 0.1274, 0.3971], ["Ge", 0.1306, 0.8708, 0.3983], ["Si", 0.3879, 0.6299, 0.4034], ["Ge", 0.6285, 0.3839, 0.3998], ["Si", 0.8765, 0.1328, 0.3999], ["Ge", 0.6283, 0.8701, 0.4006], ["Si", 0.8812, 0.628, 0.4035], ["Si", 0.0005, 0.252, 0.3539], ["Ge", 0.2534, 0.0026, 0.3528], ["Si", 0.9999, 0.7479, 0.3553], ["Ge", 0.2561, 0.5066, 0.3567], ["Si", 0.5052, 0.2546, 0.3545], ["Ge", 0.7518, 0.0028, 0.3555], ["Si", 0.5013, 0.7499, 0.3544], ["Ge", 0.757, 0.5063, 0.3544], ["Si", 0.1236, 0.1264, 0.3096], ["Si", 0.3764, 0.3736, 0.3096], ["Si", 0.1236, 0.6264, 0.3096], ["Si", 0.3764, 0.8736, 0.3096], ["Si", 0.6236, 0.1264, 0.3096], ["Si", 0.8764, 0.3736, 0.3096], ["Si", 0.6236, 0.6264, 0.3096], ["Si", 0.8764, 0.8736, 0.3096], ["Si", 0.9986, 0.0014, 0.2664], ["Si", 0.2514, 0.2486, 0.2664], ["Si", 0.9986, 0.5014, 0.2664], ["Si", 0.2514, 0.7486, 0.2664], ["Si", 0.4986, 0.0014, 0.2664], ["Si", 0.7514, 0.2486, 0.2664], ["Si", 0.4986, 0.5014, 0.2664], ["Si", 0.7514, 0.7486, 0.2664], ["Ge", 0.1236, 0.3736, 0.2222], ["Si", 0.3764, 0.1264, 0.2222], ["Ge", 0.1236, 0.8736, 0.2222], ["Si", 0.3764, 0.6264, 0.2222], ["Ge", 0.6236, 0.3736, 0.2222], ["Si", 0.8764, 0.1264, 0.2222], ["Ge", 0.6236, 0.8736, 0.2222], ["Si", 0.8764, 0.6264, 0.2222], ["Si", 0.9986, 0.2486, 0.1769], ["Ge", 0.2514, 0.0014, 0.1769], ["Si", 0.9986, 0.7486, 0.1769], ["Ge", 0.2514, 0.5014, 0.1769], ["Si", 0.4986, 0.2486, 0.1769], ["Ge", 0.7514, 0.0014, 0.1769], ["Si", 0.4986, 0.7486, 0.1769], ["Ge", 0.7514, 0.5014, 0.1769], ["Si", 0.1236, 0.1264, 0.1327], ["Si", 0.3764, 0.3736, 0.1327], ["Si", 0.1236, 0.6264, 0.1327], ["Si", 0.3764, 0.8736, 0.1327], ["Si", 0.6236, 0.1264, 0.1327], ["Si", 0.8764, 0.3736, 0.1327], ["Si", 0.6236, 0.6264, 0.1327], ["Si", 0.8764, 0.8736, 0.1327], ["Si", 0.0097, 0.9917, 0.0896], ["Si", 0.2514, 0.2473, 0.0884], ["Si", 0.002, 0.4996, 0.0865], ["Si", 0.2522, 0.7475, 0.0881], ["Si", 0.5038, 0.9949, 0.0879], ["Si", 0.7556, 0.2422, 0.0891], ["Si", 0.501, 0.4952, 0.09], ["Si", 0.7528, 0.7462, 0.0887], ["Ge", 0.1215, 0.3652, 0.04], ["Si", 0.3737, 0.1159, 0.0457], ["Ge", 0.1062, 0.8445, 0.0422], ["Si", 0.3794, 0.617, 0.045], ["Ge", 0.6149, 0.3547, 0.0468], ["Si", 0.8855, 0.1164, 0.0463], ["Ge", 0.6199, 0.8557, 0.0413], ["Si", 0.8782, 0.6277, 0.0429], ["Si", 0.0189, 0.2113, 0.9974], ["Ge", 0.2379, 0.9928, 0.002], ["Si", 0.948, 0.7198, 0.9786], ["Ge", 0.2797, 0.4735, 0.9959], ["Si", 0.4824, 0.2424, 0.9996], ["Ge", 0.7819, 0.9651, 0.0028], ["Si", 0.5112, 0.7073, 0.9956], ["Ge", 0.7305, 0.5017, 0.0069], ["O", 0.5477, 0.2907, 0.5845], ["O", 0.007, 0.82, 0.6553], ["O", 0.3977, 0.4261, 0.6633], ["O", 0.2885, 0.4548, 0.5766], ["O", 0.2999, 0.8322, 0.7442], ["O", 0.7735, 0.3163, 0.6496], ["O", 0.3422, 0.2196, 0.8865], ["O", 0.6576, 0.7904, 0.8913], ["O", 0.0633, 0.9188, 0.8894], ["Zr", 0.969, 0.6385, 0.6214], ["La", 0.7421, 0.2381, 0.9289], ["O", 0.9897, 0.9815, 0.4884], ["Zr", 0.0923, 0.4588, 0.7229], ["O", 0.3694, 0.3957, 0.7582], ["O", 0.4774, 0.7443, 0.5837], ["La", 0.1554, 0.1152, 0.9039], ["O", 0.7993, 0.1948, 0.5728], ["La", 0.9765, 0.2237, 0.6201], ["La", 0.4231, 0.9139, 0.5444], ["O", 0.4423, 0.761, 0.954], ["O", 0.2167, 0.7347, 0.4886], ["O", 0.4551, 0.1106, 0.6557], ["La", 0.6672, 0.0907, 0.8051], ["La", 0.0402, 0.4776, 0.9163], ["La", 0.7371, 0.585, 0.706], ["O", 0.3947, 0.3524, 0.9796], ["O", 0.1332, 0.1221, 0.4491], ["O", 0.5059, 0.669, 0.6787], ["O", 0.1694, 0.0822, 0.8271], ["La", 0.4716, 0.2286, 0.7216], ["O", 0.1054, 0.6245, 0.8656], ["La", 0.6506, 0.1156, 0.6315], ["O", 0.269, 0.4992, 0.9382], ["O", 0.0412, 0.2485, 0.7578], ["La", 0.9367, 0.2626, 0.829], ["O", 0.9651, 0.4561, 0.5917], ["O", 0.4835, 0.622, 0.7764], ["O", 0.0413, 0.5232, 0.4951], ["La", 0.3609, 0.98, 0.8026], ["O", 0.8002, 0.8052, 0.4887], ["O", 0.9089, 0.478, 0.7375], ["O", 0.7445, 0.291, 0.7959], ["La", 0.9325, 0.6, 0.8113], ["O", 0.8861, 0.4479, 0.8676], ["O", 0.5418, 0.93, 0.7612], ["La", 0.4867, 0.2543, 0.5125], ["O", 0.7684, 0.7509, 0.7448], ["O", 0.1196, 0.6363, 0.58], ["O", 0.2915, 0.972, 0.9465], ["La", 0.521, 0.9462, 0.9219], ["O", 0.6388, 0.6332, 0.4621], ["La", 0.85, 0.8916, 0.8997], ["O", 0.8752, 0.6761, 0.9345], ["O", 0.174, 0.0916, 0.6475], ["La", 0.1578, 0.1003, 0.5297], ["O", 0.367, 0.4561, 0.8495], ["Zr", 0.1189, 0.134, 0.7136], ["Zr", 0.4016, 0.3749, 0.9055], ["La", 0.0232, 0.7657, 0.5179], ["O", 0.3066, 0.8091, 0.8456], ["O", 0.5437, 0.1796, 0.958], ["O", 0.2788, 0.2674, 0.486], ["O", 0.6371, 0.9685, 0.5685], ["La", 0.0312, 0.9207, 0.8065], ["O", 0.3772, 0.887, 0.46], ["La", 0.7758, 0.0426, 0.5201], ["O", 0.8775, 0.3784, 0.4603], ["O", 0.0777, 0.9499, 0.7271], ["O", 0.8976, 0.7568, 0.5768], ["O", 0.3585, 0.1171, 0.5553], ["La", 0.841, 0.9368, 0.7105], ["O", 0.0086, 0.0333, 0.5833], ["La", 0.8208, 0.2711, 0.724], ["O", 0.0489, 0.6012, 0.6795], ["Zr", 0.1197, 0.459, 0.554], ["O", 0.7844, 0.5984, 0.6318], ["O", 0.9341, 0.1192, 0.6837], ["O", 0.1202, 0.3182, 0.6804], ["O", 0.2837, 0.1331, 0.7417], ["O", 0.4855, 0.1992, 0.7963], ["La", 0.4605, 0.8781, 0.695], ["O", 0.8143, 0.1256, 0.8701], ["La", 0.685, 0.778, 0.6003], ["O", 0.0752, 0.7273, 0.7708], ["La", 0.5675, 0.4216, 0.808], ["O", 0.7858, 0.4368, 0.9582], ["O", 0.1249, 0.4679, 0.7871], ["La", 0.3395, 0.6231, 0.6196], ["O", 0.8653, 0.036, 0.7771], ["Zr", 0.4314, 0.5312, 0.7183], ["O", 0.677, 0.9036, 0.658], ["O", 0.1309, 0.1174, 0.9851], ["La", 0.732, 0.3975, 0.5872], ["La", 0.2127, 0.7684, 0.9121], ["O", 0.6163, 0.6076, 0.9802], ["O", 0.258, 0.8141, 0.6549], ["La", 0.2685, 0.631, 0.8048], ["La", 0.2531, 0.2879, 0.8101], ["O", 0.0855, 0.6791, 0.966], ["O", 0.6695, 0.1316, 0.7137], ["O", 0.1254, 0.2771, 0.5674], ["O", 0.5825, 0.3866, 0.8936], ["O", 0.7076, 0.2261, 0.4863], ["Zr", 0.1496, 0.7701, 0.7112], ["O", 0.9042, 0.8669, 0.9789], ["O", 0.2066, 0.9016, 0.5638], ["O", 0.8657, 0.7997, 0.8319], ["O", 0.5327, 0.978, 0.8514], ["O", 0.105, 0.3086, 0.8724], ["La", 0.7067, 0.5793, 0.9029], ["La", 0.6359, 0.7727, 0.8082], ["O", 0.2487, 0.5935, 0.7198], ["O", 0.7034, 0.5812, 0.8258], ["O", 0.5387, 0.035, 0.487], ["O", 0.7293, 0.0164, 0.9507], ["Zr", 0.1238, 0.9318, 0.6215], ["La", 0.3332, 0.2637, 0.6178], ["O", 0.6029, 0.4313, 0.7278], ["O", 0.4992, 0.4557, 0.4909], ["O", 0.9648, 0.2471, 0.9506]]}, "structure_after_r2scan": {"lattice_angstrom": [[10.99, 0.0, 0.0], [0.0, 10.99, 0.0], [0.0, 0.0, 31.056]], "sites_fractional": [["Si", 0.02, 0.0289, 0.4375], ["Si", 0.2362, 0.235, 0.4356], ["Si", 0.9783, 0.484, 0.4469], ["Si", 0.2723, 0.7775, 0.4446], ["Si", 0.4788, 0.9895, 0.439], ["Si", 0.7724, 0.279, 0.4425], ["Si", 0.5351, 0.5291, 0.4483], ["Si", 0.7393, 0.7369, 0.4449], ["Ge", 0.1208, 0.383, 0.3997], ["Si", 0.3794, 0.1301, 0.3944], ["Ge", 0.1232, 0.8719, 0.3989], ["Si", 0.3837, 0.6303, 0.4044], ["Ge", 0.6261, 0.3836, 0.3999], ["Si", 0.8755, 0.1364, 0.3979], ["Ge", 0.6259, 0.8742, 0.4004], ["Si", 0.8771, 0.6278, 0.4012], ["Si", 0.0018, 0.2541, 0.3531], ["Ge", 0.2502, 0.0005, 0.3525], ["Si", 0.9985, 0.7475, 0.3544], ["Ge", 0.2564, 0.5075, 0.3561], ["Si", 0.5055, 0.2554, 0.3534], ["Ge", 0.7516, 0.0031, 0.3547], ["Si", 0.4999, 0.7495, 0.3547], ["Ge", 0.7553, 0.5042, 0.3535], ["Si", 0.1236, 0.1264, 0.3096], ["Si", 0.3764, 0.3736, 0.3096], ["Si", 0.1236, 0.6264, 0.3096], ["Si", 0.3764, 0.8736, 0.3096], ["Si", 0.6236, 0.1264, 0.3096], ["Si", 0.8764, 0.3736, 0.3096], ["Si", 0.6236, 0.6264, 0.3096], ["Si", 0.8764, 0.8736, 0.3096], ["Si", 0.9986, 0.0014, 0.2664], ["Si", 0.2514, 0.2486, 0.2664], ["Si", 0.9986, 0.5014, 0.2664], ["Si", 0.2514, 0.7486, 0.2664], ["Si", 0.4986, 0.0014, 0.2664], ["Si", 0.7514, 0.2486, 0.2664], ["Si", 0.4986, 0.5014, 0.2664], ["Si", 0.7514, 0.7486, 0.2664], ["Ge", 0.1236, 0.3736, 0.2222], ["Si", 0.3764, 0.1264, 0.2222], ["Ge", 0.1236, 0.8736, 0.2222], ["Si", 0.3764, 0.6264, 0.2222], ["Ge", 0.6236, 0.3736, 0.2222], ["Si", 0.8764, 0.1264, 0.2222], ["Ge", 0.6236, 0.8736, 0.2222], ["Si", 0.8764, 0.6264, 0.2222], ["Si", 0.9986, 0.2486, 0.1769], ["Ge", 0.2514, 0.0014, 0.1769], ["Si", 0.9986, 0.7486, 0.1769], ["Ge", 0.2514, 0.5014, 0.1769], ["Si", 0.4986, 0.2486, 0.1769], ["Ge", 0.7514, 0.0014, 0.1769], ["Si", 0.4986, 0.7486, 0.1769], ["Ge", 0.7514, 0.5014, 0.1769], ["Si", 0.1236, 0.1264, 0.1327], ["Si", 0.3764, 0.3736, 0.1327], ["Si", 0.1236, 0.6264, 0.1327], ["Si", 0.3764, 0.8736, 0.1327], ["Si", 0.6236, 0.1264, 0.1327], ["Si", 0.8764, 0.3736, 0.1327], ["Si", 0.6236, 0.6264, 0.1327], ["Si", 0.8764, 0.8736, 0.1327], ["Si", 0.0072, 0.9941, 0.0899], ["Si", 0.2471, 0.2506, 0.0889], ["Si", 0.998, 0.5035, 0.0871], ["Si", 0.2489, 0.7512, 0.0887], ["Si", 0.4997, 0.9989, 0.0885], ["Si", 0.7506, 0.247, 0.0897], ["Si", 0.4987, 0.4964, 0.09], ["Si", 0.7488, 0.75, 0.0897], ["Ge", 0.1145, 0.3693, 0.0413], ["Si", 0.3669, 0.1182, 0.0463], ["Ge", 0.101, 0.8454, 0.0424], ["Si", 0.3739, 0.6206, 0.0466], ["Ge", 0.6113, 0.357, 0.0456], ["Si", 0.8785, 0.1204, 0.0486], ["Ge", 0.6145, 0.8609, 0.0431], ["Si", 0.8733, 0.6339, 0.0442], ["Si", 0.0088, 0.2166, 1.0], ["Ge", 0.2264, 0.9987, 0.003], ["Si", 0.9327, 0.7319, 0.9803], ["Ge", 0.2693, 0.4793, 0.9988], ["Si", 0.4701, 0.2485, 0.0007], ["Ge", 0.7707, 0.9754, 0.0054], ["Si", 0.5048, 0.7144, 0.9984], ["Ge", 0.7258, 0.5093, 0.0079], ["O", 0.5226, 0.3116, 0.5858], ["O", 0.9719, 0.8525, 0.6545], ["O", 0.3696, 0.4367, 0.6684], ["O", 0.2609, 0.4879, 0.5813], ["O", 0.2694, 0.8621, 0.7437], ["O", 0.7454, 0.3567, 0.6513], ["O", 0.3167, 0.2349, 0.8893], ["O", 0.636, 0.8053, 0.8928], ["O", 0.0388, 0.936, 0.8912], ["Zr", 0.9402, 0.6753, 0.6198], ["La", 0.7234, 0.2506, 0.9328], ["O", 0.9823, 0.9989, 0.4877], ["Zr", 0.0628, 0.4969, 0.7215], ["O", 0.3409, 0.4277, 0.7613], ["O", 0.4479, 0.7735, 0.5833], ["La", 0.1332, 0.1299, 0.9053], ["O", 0.7748, 0.2307, 0.576], ["La", 0.9519, 0.2582, 0.6215], ["La", 0.3857, 0.9255, 0.5392], ["O", 0.4355, 0.7716, 0.9576], ["O", 0.2197, 0.7538, 0.4921], ["O", 0.4261, 0.1374, 0.6569], ["La", 0.6318, 0.1149, 0.807], ["La", 0.0179, 0.4917, 0.9173], ["La", 0.7105, 0.6088, 0.7047], ["O", 0.3832, 0.3603, 0.9818], ["O", 0.134, 0.1257, 0.4479], ["O", 0.4725, 0.6927, 0.6779], ["O", 0.1484, 0.0954, 0.8293], ["La", 0.4377, 0.2559, 0.7221], ["O", 0.0839, 0.6388, 0.8665], ["La", 0.6223, 0.1442, 0.6326], ["O", 0.2479, 0.5042, 0.9419], ["O", 0.9993, 0.2451, 0.7634], ["La", 0.9033, 0.2825, 0.8316], ["O", 0.9394, 0.4875, 0.5916], ["O", 0.4562, 0.649, 0.7771], ["O", 0.0319, 0.5356, 0.4933], ["La", 0.3325, 0.9959, 0.8035], ["O", 0.8078, 0.7995, 0.4848], ["O", 0.8801, 0.5068, 0.738], ["O", 0.7131, 0.3134, 0.7969], ["La", 0.9055, 0.6189, 0.8117], ["O", 0.8604, 0.4694, 0.869], ["O", 0.5152, 0.9558, 0.7609], ["La", 0.4848, 0.2532, 0.5123], ["O", 0.7393, 0.7711, 0.7452], ["O", 0.0931, 0.6681, 0.5799], ["O", 0.274, 0.9782, 0.9472], ["La", 0.5011, 0.9579, 0.9232], ["O", 0.6367, 0.6353, 0.4605], ["La", 0.8283, 0.9037, 0.9022], ["O", 0.8529, 0.6942, 0.937], ["O", 0.1352, 0.1186, 0.647], ["La", 0.1398, 0.1318, 0.5293], ["O", 0.3416, 0.4732, 0.8519], ["Zr", 0.0819, 0.1569, 0.715], ["Zr", 0.3798, 0.3893, 0.9071], ["La", 0.013, 0.7889, 0.5166], ["O", 0.2798, 0.8234, 0.8457], ["O", 0.5257, 0.1849, 0.9583], ["O", 0.2818, 0.2722, 0.4832], ["O", 0.6234, 0.9992, 0.5698], ["La", 0.0004, 0.9423, 0.8067], ["O", 0.3731, 0.8887, 0.4549], ["La", 0.789, 0.0641, 0.5311], ["O", 0.8765, 0.3786, 0.4595], ["O", 0.0421, 0.9736, 0.7284], ["O", 0.8761, 0.7971, 0.5754], ["O", 0.339, 0.131, 0.5551], ["La", 0.8019, 0.9621, 0.712], ["O", 0.9736, 0.0682, 0.5799], ["La", 0.7906, 0.299, 0.7244], ["O", 0.0189, 0.6367, 0.6784], ["Zr", 0.0954, 0.4887, 0.5554], ["O", 0.7569, 0.6325, 0.6299], ["O", 0.8966, 0.1442, 0.6831], ["O", 0.0716, 0.345, 0.6857], ["O", 0.2477, 0.1626, 0.7416], ["O", 0.4478, 0.2214, 0.7978], ["La", 0.4329, 0.9082, 0.6953], ["O", 0.784, 0.144, 0.8732], ["La", 0.6543, 0.8092, 0.6004], ["O", 0.0482, 0.7489, 0.7707], ["La", 0.5384, 0.4467, 0.8087], ["O", 0.7823, 0.4504, 0.9584], ["O", 0.0934, 0.4868, 0.7856], ["La", 0.3078, 0.6581, 0.6215], ["O", 0.8207, 0.0413, 0.7804], ["Zr", 0.404, 0.5566, 0.7191], ["O", 0.6408, 0.9286, 0.6595], ["O", 0.1196, 0.1222, 0.9876], ["La", 0.7033, 0.4308, 0.5881], ["La", 0.1871, 0.7845, 0.9115], ["O", 0.6081, 0.6135, 0.9829], ["O", 0.2221, 0.8467, 0.654], ["La", 0.2412, 0.6469, 0.8054], ["La", 0.2247, 0.3055, 0.811], ["O", 0.0662, 0.685, 0.965], ["O", 0.6375, 0.1604, 0.714], ["O", 0.1055, 0.3067, 0.5677], ["O", 0.5611, 0.4031, 0.8964], ["O", 0.7096, 0.2205, 0.4849], ["Zr", 0.119, 0.8012, 0.7113], ["O", 0.8938, 0.8799, 0.982], ["O", 0.1715, 0.9297, 0.5616], ["O", 0.8444, 0.8139, 0.8341], ["O", 0.5055, 0.992, 0.8523], ["O", 0.0764, 0.3224, 0.8729], ["La", 0.6866, 0.5929, 0.9042], ["La", 0.6122, 0.7938, 0.8093], ["O", 0.2216, 0.6218, 0.7183], ["O", 0.6758, 0.6015, 0.8273], ["O", 0.5149, 0.0433, 0.4859], ["O", 0.7135, 0.0277, 0.9546], ["Zr", 0.0871, 0.9611, 0.6199], ["La", 0.3159, 0.2903, 0.6154], ["O", 0.575, 0.4591, 0.7288], ["O", 0.5044, 0.4571, 0.4918], ["O", 0.9533, 0.2534, 0.9534]]}, "definitions": "The barrier for holes is the channel's valence edge less the insulator's, and that for electrons is the insulator's conduction edge less the channel's. By our own rule, the glass's valence edge passes over one filled level for every 20 anions, which in oxides usually puts it 0.2 to 0.7 eV under the highest, and with nitrogen can put it further. Its conduction edge passes over up to as many empty levels that are spread over fewer than ten atoms.", "run_times": ["r²SCAN and HSE06 on the channel's crystal in our DFT code (8 atoms): 120 s on 16 vCPUs (Intel Xeon).", "melt, quench and vibrations of the glass with PET-MAD, 6 runs (91 atoms): 1,679 to 1,784 s each on 4 vCPUs (AMD EPYC).", "r²SCAN relaxation of the glass in our DFT code, 6 runs (91 atoms): 136 to 759 s each on 16 vCPUs (AMD EPYC, Intel Xeon).", "levels of the glass in our DFT code, once with HSE06 and twice with dielectric-dependent PBE0, 6 runs (91 atoms): 269 to 463 s each on 16 vCPUs (AMD EPYC, Intel Xeon).", "melt and quench of the insulator on the channel with PET-MAD, 10 runs (208 atoms): 804 to 1,732 s each on 16 vCPUs (AMD EPYC, Intel Xeon).", "r²SCAN relaxation of the stack in our DFT code, 10 runs (208 atoms): 160 to 319 s each on 16 vCPUs (AMD EPYC, Intel Xeon)."]}